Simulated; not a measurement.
{"property": "binding energies and charge levels of a defect pair", "host": "In₀.₅Ga₀.₅As, with In and Ga in alternate (001) planes (the real alloy is mostly random)", "formula": "InGaAs2", "space_group": "P-4m2", "defect": "Zn on a site of Ga next to Zn on a site of Ga", "symbol": "Zn_Ga–Zn_Ga", "method": "The defects' values and the gaps are calculated by DFT, and not measured. The main ones are the hybrid HSE06's, with r²SCAN's beside them where those were obtained. The program is the DFT code, a plane-wave PAW code, at 420 eV, with one mean-value k-point in each supercell. In every functional the cell is held at r²SCAN's lattice, and the host's sites and the distances between them are r²SCAN's. At each charge r²SCAN relaxed many starts in the small cell (sites, bonds made or broken, spins and random moves), and the best of those in the main cell. HSE06 then relaxed the best few at the charges that might be stable, with further starts where a carrier might settle on one atom. In the main cell the lowest states' energies add r²SCAN's change from that k-point to a 2×2×2 mesh. Charged cells have Kumagai and Oba's correction (Phys. Rev. B 89, 195205), by our own code, with the static permittivity. Band edges are the perfect crystal's in the same functional, a hybrid's from a coarse mesh plus r²SCAN's change to a fine one, and they aren't shifted to the measured gap. As a check of the size, r²SCAN's lowest structures were relaxed again in the large cell. There is no spin–orbit coupling, dispersion term or vibrational energy. Each run's spin is collinear and fixed. Open shells with no net spin were tried only on dangling bonds in a covalent crystal, or where some moments had turned over by themselves. Holes on separate anions were mostly tried only with parallel spins, so their net spin is undecided.", "known_error": "Against 60 measured levels of pairs, most of them in Si and none a deep one in an oxide, this method's HSE06 missed by 0.09 eV on average and by at most 0.42, so close levels or spins may be in the wrong order, and 14 of the 60 came out metastable or at or beyond a band's edge. Against 18 measured binding energies HSE06 missed by 0.21 eV on average and by at most 0.74, nearly always binding too strongly. Other functionals' values weren't checked against measurements. Levels in wide-gap oxides and nitrides are probably less sure, since they move with the share of exact exchange. The large cell moved about 95% of r²SCAN's levels and bindings by 0.09 eV or less, though it tends to move a layered host's further. Searching 61 defects again, with three times the random moves, found a lower state in HSE06 for 5 of them, by 0.2 to 0.5 eV, and at 7 of 183 stable charges.", "definitions": "The two parts are nearest neighbours of their kinds of site, and an interstitial lies beside its partner or on an atom beside it. A binding energy is the separate parts' energy less the pair's, so it's positive where they attract. At a fixed charge the parts share it in the cheapest way that their counted states allow, which may leave a hole (h⁺) or an electron (e⁻) to the crystal. At a given Fermi level each has its own stable charge, and electrons come and go at that level. A neutral defect is the lowest of its neutral state and its charged ones with their carriers given to the crystal, at the band's edge or self-trapped. Each charge has the lowest sites, shape and spin that were found for it, so a level may join states on unlike sites. Levels are thermodynamic. Stable charges, structures and unlabelled values are HSE06's. A level at or just beyond an edge is of a localised state, and may lie inside the real gap, above all where HSE06's is too narrow. Another functional's values are for the same charges, from its own valence band, and may lie outside its own gap. They're left out where no such state was obtained in it, or its lowest isn't counted. A state isn't counted if a carrier has over 30% of its weight spread on the far half of the atoms, so shallow, hydrogen-like levels are missing, and such a donor or acceptor shows as charged across the gap. Nor is one in which the host breaks down at an extreme charge, by joining its anions with more holes than the parts bring or by further atoms leaving their sites, though most that have a milder charge's shape do count, as do most pairs with v_O at +2. Such states weren't searched in full. A state's energy is its cell's less the perfect cell's, with its electrons exchanged at the valence band's top and no reservoir for its atoms. Its nearest atoms are in Å from its middle. An atom's moment is the spin in its share of the cell, which can be a neighbour's dangling bond's. A small v is a vacancy.", "notes_with_values_in_HSE06_unless_they_name_another_method": [], "band_gap_eV": {"HSE06": 0.63, "r2SCAN": 0.29}, "binding_energies": {"at_fixed_charge": [{"reaction": "Zn_Ga(-1) + Zn_Ga(-1) → Zn_Ga–Zn_Ga(-2)", "binding_eV": {"HSE06": -0.29, "r2SCAN": -0.28, "r2SCAN_in_the_large_cell": -0.27}}], "by_fermi_level_in_HSE06": [{"fermi_level": "the valence band's top", "reaction": "Zn_Ga(-1) + Zn_Ga(-1) → Zn_Ga–Zn_Ga(-2)", "binding_eV": {"HSE06": -0.29}}, {"fermi_level": "mid-gap", "reaction": "Zn_Ga(-1) + Zn_Ga(-1) → Zn_Ga–Zn_Ga(-2)", "binding_eV": {"HSE06": -0.29}}, {"fermi_level": "the conduction band's bottom", "reaction": "Zn_Ga(-1) + Zn_Ga(-1) → Zn_Ga–Zn_Ga(-2)", "binding_eV": {"HSE06": -0.29}}], "between_neutral_defects_in_HSE06": {"binding_eV": {"HSE06": -0.29}, "with_their_carriers_in_the_crystal": ["Zn_Ga–Zn_Ga(-2)", "Zn_Ga(-1)"]}, "further_apart_in_r2SCAN": {"charge": -2, "about": "Some pairings beyond nearest neighbours, on the nearest pair's kinds of site, each relaxed once at its spin, with no search. A negative energy means that it's bound more strongly.", "pairings": [{"sites_apart_Å": 5.87, "energy_above_the_nearest_pair_eV": {"r2SCAN": -0.09}}, {"sites_apart_Å": 5.92, "energy_above_the_nearest_pair_eV": {"r2SCAN": -0.11}}]}}, "stable_charges_in_HSE06": [-2], "charge_transition_levels": [], "parts_alone": {"Zn_Ga": {"stable_charges_in_HSE06": [-1], "charge_transition_levels": []}}, "states": [{"method": "HSE06", "charge": -2, "stable_for_fermi_levels_eV": [0.0, 0.63], "net_spin_μB": 0, "structure": "One Zn lies on a 4-fold site of Ga, with 4 As at 2.45 to 2.50 Å. One Zn lies on a 4-fold site of Ga, with 4 As at 2.45 to 2.50 Å. Those two atoms are 4.14 Å apart.", "energy_eV": {"HSE06": 931.143}, "of_which_Kumagai_Oba_correction_eV": 0.353, "nearest_atoms": ["Zn 2.07 0.00 0.00", "Zn -2.07 0.00 0.00", "As 0.00 0.01 -1.31", "As -4.18 0.01 -1.32", "As 4.18 0.01 -1.32", "As -2.07 -2.07 1.39", "As 2.07 -2.07 1.39", "As 2.07 2.08 1.39", "As -2.07 2.08 1.39"]}], "search": {"charges_tried": [-4, -3, -2, -1, 0], "r2SCAN_relaxations_in_the_small_cell": 210, "r2SCAN_relaxations_in_the_main_cell": 9, "HSE06_relaxations": 1}, "host_crystal": {"lattice": "relaxed in r²SCAN", "primitive_cell_Å": ["4.1527 0.0000 0.0000", "0.0000 4.1527 0.0000", "0.0000 0.0000 5.9236"], "atoms_Å": ["In 0.0000 0.0000 0.0000", "Ga 2.0764 2.0764 2.9618", "As 0.0000 2.0764 1.5987", "As 2.0764 0.0000 4.3249"], "static_permittivity_in_r2SCAN_xx_yy_zz": [13.7, 13.7, 13.3], "supercells": {"small": {"atoms": 64, "nearest_image_Å": 11.7}, "main": {"atoms": 216, "nearest_image_Å": 17.6, "matrix": [[3, -3, 0], [3, 3, 0], [0, 0, 3]], "k_point": [0.23, -0.23, -0.25]}, "large": {"atoms": 408, "nearest_image_Å": 24.2}}}, "run_times": ["search of many r²SCAN relaxations, four at a time, in the small cell, 7 runs (64 atoms): 1,314 to 2,488 s each on 16 vCPUs (AMD EPYC).", "r²SCAN relaxation, in the main cell, 12 runs: 7 to 13 s each on one H100.", "HSE06 band edges, in the primitive cell (4 atoms): 13 s on 32 vCPUs (AMD EPYC).", "r²SCAN band edges, in the primitive cell, 2 runs (4 atoms): 5 to 14 s each on 32 vCPUs (AMD EPYC).", "HSE06 relaxation, in the main cell, 2 runs: 19 to 20 s each on one H100.", "r²SCAN single point, in the main cell on 2×2×2 k-points, 5 runs: 12 to 13 s each on one H100.", "r²SCAN single point, in the main cell: 5 s on one H100.", "r²SCAN relaxation, in the large cell, 2 runs: 15 to 17 s each on one H100."]}